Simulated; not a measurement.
{"formula": "CaMg14Ga", "space_group": "Amm2", "property": "relaxed structure and formation energy", "method": {"name": "r²SCAN", "program": "dft", "known_error": "On alloys and other crystals with few anions or none in our tests, it missed measured formation enthalpies by 0.05 eV per atom and volumes by 1.5% on average. Its competing phases and elements may have used any of our builds. Put on one zero, their energies agreed within 0.13 meV per atom in nine of ten, but about one magnetic run in fifty ended in another state."}, "notes": ["A learned potential took the relaxation's first steps, and DFT finished it. No distortion of lower symmetry was looked for, except any that an order of spins or orbitals brings, so the crystal may be unstable against one.", "The hull is built from a list of measured and predicted phases of these elements, in the same method. Most of those were relaxed by a learned potential and then loosely by DFT, which in a few left the potential's cell as it was.", "The states at the Fermi level are averaged over about 0.1 eV.", "A label such as Mg1 counts that element's sites, in the structure's order.", "The formation energy is relative to fcc Ca, hcp Mg and α-Ga.", "The relaxed crystal is itself among the listed phases, one from the Materials Project."], "caution": "Some of these results are doubtful; see the notes after them.", "values": {"formation_energy_eV_per_atom": -0.016, "energy_above_hull_meV_per_atom": 59, "cohesive_energy_eV_per_atom": 1.82, "band_gap_eV": 0.0, "states_at_fermi_level_per_eV_per_atom": 0.43, "unenhanced_sommerfeld_coefficient_mJ_per_K2_per_mol_of_atoms": 1.01, "density_g_per_cm3": 2.03, "volume_Å3_per_atom": 22.99, "magnetic_order": "none", "dimensions_of_bonding": 3, "is_polar": true, "nearest_neighbours_Å": {"Mg–Ga": 3.01, "Mg–Mg": 3.07, "Ca–Ga": 3.16}, "neighbours": {"Ca": "2 Ga at 3.16 Å and 10 Mg (2 at 3.22, 2 at 3.23 and 6 at 3.25 Å) [anticuboctahedron]", "Mg1, Mg2 and Mg6": "12 Mg at 3.09 to 3.31 Å [anticuboctahedron]", "Mg3": "1 Ga at 3.10 Å and 11 Mg at 3.13 to 3.31 Å [anticuboctahedron]", "Mg4": "11 Mg at 3.10 to 3.29 Å and 1 Ca at 3.23 Å [anticuboctahedron]", "Mg5": "2 Ga at 3.01 and 3.46 Å, 8 Mg at 3.07 to 3.26 Å and 2 Ca at 3.22 and 3.25 Å [anticuboctahedron]", "Mg7": "10 Mg at 3.13 to 3.29 Å, 1 Ga at 3.17 Å and 1 Ca at 3.25 Å [anticuboctahedron]", "Ga": "10 Mg at 3.01 to 3.46 Å and 2 Ca at 3.16 Å [anticuboctahedron]"}, "lowest_mixture_of_other_formulas": [{"formula": "Mg", "share_of_atoms": 0.75}, {"formula": "CaMg2Ga", "space_group": "Cmcm", "share_of_atoms": 0.25, "formation_energy_eV_per_atom": -0.301, "structure_is_from": "Alexandria"}], "energy_above_that_mixture_meV_per_atom": 59}, "structure": {"cell": {"a": 10.323, "b": 6.309, "c": 11.297}, "sites": [["Ca", "2a", 0, 0, 0], ["Mg", "2b", 0.5, 0, 0.0091], ["Mg", "2b", 0.5, 0, 0.5069], ["Mg", "4c", 0.2349, 0, 0.3498], ["Mg", "4c", 0.2598, 0, 0.8413], ["Mg", "4d", 0, 0.2432, 0.7497], ["Mg", "4e", 0.5, 0.2452, 0.259], ["Mg", "8f", 0.254, 0.2482, 0.596], ["Ga", "2a", 0, 0, 0.5203]], "relaxed_in": "r²SCAN", "before_relaxation": {"source": "a calculated one from the Alexandria database", "space_group": "Amm2", "cell": {"a": 10.379, "b": 6.328, "c": 11.349}, "sites": [["Ca", "2a", 0, 0, 0], ["Mg", "2b", 0.5, 0, 0.0065], ["Mg", "2b", 0.5, 0, 0.5033], ["Mg", "4c", 0.2348, 0, 0.3471], ["Mg", "4c", 0.2576, 0, 0.8391], ["Mg", "4d", 0, 0.2428, 0.7497], ["Mg", "4e", 0.5, 0.2464, 0.2567], ["Mg", "8f", 0.2532, 0.2478, 0.593], ["Ga", "2a", 0, 0, 0.5167]]}}, "notes_on_the_results": {"notes": ["Learned potentials relaxed some other structures of this formula and put them higher, and DFT didn't calculate them, so one may still be lower. The nearest is in space group P-6m2, and is estimated to lie about 15 meV per atom higher.", "No moments survive from a start with parallel spins."]}, "run_times": {"relaxation_and_ground_state": ["The learned potential PET-MAD, first guess at the structure, which DFT may not use (16 atoms): 13 s on 4 vCPUs (Intel Xeon).", "r²SCAN single point, 2 runs (16 atoms): 16 s (108 k-points, light settings) and 26 s (24 k-points, spin-polarised) on 4 vCPUs (AMD EPYC).", "r²SCAN single point, 2 runs (16 atoms): 14 s (108 k-points, spin-polarised, light settings) and 33 s (648 k-points) on 16 vCPUs (AMD EPYC).", "r²SCAN relaxation, 2 runs (16 atoms, 5 steps): 16 s (108 k-points) and 53 s (648 k-points) on 16 vCPUs (AMD EPYC).", "r²SCAN single point with band energies (16 atoms, 120 k-points, bands at 134 k-points): 29 s on 16 vCPUs (AMD EPYC).", "Together these used 42 vCPU-minutes."]}}